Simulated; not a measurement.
{"formula": "Li2ScNpTe4", "space_group": "P2/m", "property": "Mössbauer parameters", "of": {"nucleus": "237Np"}, "method": {"name": "r²SCAN+rVV10", "program": "dft", "known_error": "In our tests its isomer shifts missed 6 measured ones by 6 mm/s on average, of a range of 92."}, "notes": ["The parameters are for atoms at rest. They are calculated with harder PAW data than usual. Velocities are for the γ ray of 59.54 keV. The coupling is eQVzz, for the ground level's tabulated quadrupole moment Q of +3886 mb (Stone, IAEA, INDC(NDS)-0833, 2021).", "The isomer shift is against NpAl₂, from the density at the nucleus by a straight line that is fitted to the measured shifts of 6 sites. So few sites, of which only one is in a metal, make the known error itself unsure. The one of Np(VI) was missed by 16 mm/s when it was left out of the fit. We haven't compared this nucleus's calculated couplings with measured ones.", "Spin–orbit coupling is left out, which can move the gradients at and beside Np and Te. In our tests it moved some heavy elements' by next to nothing, and Bi's in Bi₂Se₃ by over half.", "The gradients are those of the magnetic state, whose order, uneven filling of the orbitals or slight distortion can give a site a gradient or an asymmetry that the structure's symmetry forbids.", "The remaining notes are on the crystal's structure and ground state.", "A partly filled 5f shell has several states in r²SCAN, and a calculation can end in one that is up to 0.1 eV per atom above the lowest, with another gap and another ranking of the magnetic orders.", "The ground state's moments on neptunium are the spins alone, without the orbital moments that spin–orbit coupling brings. The real moments on neptunium, and their order, may be quite different, or they may vanish.", "With spin–orbit coupling a gap in r²SCAN+rVV10 is usually too narrow, so it needn't be nearer the real one than the gap without.", "r²SCAN+rVV10 can choose the wrong magnetic order, or give one to a crystal that really has none."], "caution": "The crystal's structure or ground state is in some doubt; see the notes after the results.", "structure": {"cell": {"a": 7.443, "b": 4.288, "c": 7.402, "beta": 109.43}, "sites": [["Li", "1a", 0, 0, 0], ["Li", "1e", 0.5, 0.5, 0], ["Sc", "1f", 0, 0.5, 0.5], ["Np", "1g", 0.5, 0, 0.5], ["Te", "2m", 0.234, 0, 0.7476], ["Te", "2n", 0.2319, 0.5, 0.2433]], "relaxed_in": "r²SCAN+rVV10", "starting_structure": "a calculated one from the Alexandria database"}, "values": {"sites": {"Np": {"isomer_shift_mm_per_s": 22, "quadrupole_coupling_mm_per_s": null}}}, "ground_state": {"method": "r²SCAN+rVV10", "program": "dft", "energy_above_hull_meV_per_atom": 33, "magnetic_order": "ferromagnetic"}, "notes_on_the_results": {"notes": ["At Np the calculation gives a quadrupole coupling eQVzz of +2.92 mm/s, from Vzz = +1.49 at 29° to its shortest bond (to Te) and η = 0.19, with Vzz in 10²¹ V/m².", "No quadrupole coupling is given as a value, since the f shell may be partly filled, and this calculation can't be relied on for which of its orbitals are filled.", "No hyperfine field is given, since at Np it usually comes mostly from the 5f electrons' orbital moment, which needs spin–orbit coupling.", "The remaining notes are on the crystal's structure and ground state.", "In r²SCAN+rVV10, a gap as narrow as this crystal's is often half the real one, or less."]}, "run_times": {"this_property": ["r²SCAN+rVV10 single point with electric field gradients (8 atoms, 168 k-points, spin-polarised, 800 eV cutoff): 68 s on 16 vCPUs (AMD EPYC)."]}}